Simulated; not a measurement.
{"formula": "YAuSb", "space_group": "P3m1", "property": "relaxed structure and formation energy", "method": {"name": "r²SCAN+rVV10", "program": "our DFT code"}, "notes": ["A learned potential took the relaxation's first steps, and DFT finished it. No distortion of lower symmetry was looked for, except any that an order of spins or orbitals brings, so the crystal may be unstable against one.", "The values with spin–orbit coupling rest on a further run, with no atom moved. All the others leave it out. In our tests on six compounds, our DFT code and VASP differed by 0.01 eV per atom on average in the coupling's effect on the formation energy.", "The hull is built from a list of measured and predicted phases of these elements, in the same method. Most of those were relaxed by a learned potential and then loosely by DFT, which in a few left the potential's cell as it was.", "In our tests the cohesive energies of 22 transition metals missed by 0.4 eV per atom on average, and a compound carries its elements' errors in proportion.", "The states at the Fermi level are averaged over about 0.1 eV.", "The formation energy is relative to hcp Y (ferromagnetic in r²SCAN+rVV10, unlike the real metal; the moments lower that metal by about 40 meV per Y atom), fcc Au and rhombohedral Sb."], "values": {"formation_energy_eV_per_atom": -0.899, "energy_above_hull_meV_per_atom": 101, "cohesive_energy_eV_per_atom": 4.55, "band_gap_eV": 0.0, "states_at_fermi_level_per_eV_per_atom": 0.44, "unenhanced_sommerfeld_coefficient_mJ_per_K2_per_mol_of_atoms": 1.04, "density_g_per_cm3": 9.26, "volume_Å3_per_atom": 24.37, "magnetic_order": "none", "formation_energy_with_spin_orbit_eV_per_atom": -0.914, "band_gap_with_spin_orbit_eV": 0.0, "states_at_fermi_level_with_spin_orbit_per_eV_per_atom": 0.45, "dimensions_of_bonding": 3, "is_polar": true, "nearest_neighbours_Å": {"Au–Sb": 2.71, "Y–Au": 2.99}, "neighbours": {"Y": "3 Au at 2.99 Å and 6 Sb (3 at 3.20 and 3 at 3.48 Å)", "Au": "3 Sb at 2.71 Å and 3 Y at 2.99 Å", "Sb": "3 Au at 2.71 Å and 6 Y (3 at 3.20 and 3 at 3.48 Å)"}, "lowest_mixture_of_other_formulas": [{"formula": "Y3Au3Sb4", "space_group": "I-43d", "share_of_atoms": 0.556, "formation_energy_eV_per_atom": -0.939, "structure_is_from": "the Materials Project"}, {"formula": "YAu3", "space_group": "Pmmn", "share_of_atoms": 0.222, "formation_energy_eV_per_atom": -0.751, "structure_is_from": "the Materials Project"}, {"formula": "YSb", "space_group": "Fm-3m", "share_of_atoms": 0.222, "formation_energy_eV_per_atom": -1.405, "structure_is_from": "the Materials Project"}], "energy_above_that_mixture_meV_per_atom": 101}, "structure": {"cell": {"a": 4.471, "c": 4.225}, "sites": [["Y", "1a", 0, 0, 0], ["Au", "1b", "1/3", "2/3", 0.3566], ["Sb", "1c", "2/3", "1/3", 0.5526]], "relaxed_in": "r²SCAN+rVV10", "before_relaxation": {"source": "a calculated one from the Alexandria database", "space_group": "P3m1", "cell": {"a": 4.53, "c": 4.234}, "sites": [["Y", "1a", 0, 0, 0], ["Au", "1b", "1/3", "2/3", 0.3549], ["Sb", "1c", "2/3", "1/3", 0.5532]]}}, "notes_on_the_results": {"notes": ["Another structure of this formula, one built by analogy in space group P6_3/mmc, lies 84 meV per atom below the crystal. That structure has a formation energy of −0.984 eV per atom and 24.2 Å³ per atom, and is listed with 12 atoms in its primitive cell. On its own mesh of k-points, that structure's gap is zero in r²SCAN+rVV10.", "No lower state came from starting with parallel spins."], "on_the_method": {"known_error": "On compounds with a large volume per atom in our tests, it missed measured formation enthalpies by 0.06 eV per atom and volumes by 1.7% on average. Its competing phases and elements may have used any of our builds. Put on one zero, their energies agreed within 0.13 meV per atom in nine of ten, but about one magnetic run in fifty ended in another state."}}, "run_times": {"relaxation_and_ground_state": ["The learned potential PET-MAD, first guess at the structure, which DFT may not use (3 atoms): 8 s on 4 vCPUs (AMD EPYC).", "Our DFT code, r²SCAN+rVV10 single point, 4 runs (3 atoms): from 5 s (486 k-points, light settings) to 8 s (486 k-points, spin-polarised, light settings) on 4 vCPUs (Intel Xeon), summing to 28 s.", "Our DFT code, r²SCAN+rVV10 relaxation (3 atoms, 675 k-points, 6 steps): 15 s on 4 vCPUs (Intel Xeon).", "Our DFT code, r²SCAN+rVV10 relaxation (3 atoms, 3,600 k-points, 4 steps): 15 s on 16 vCPUs (Intel Xeon).", "Our DFT code, r²SCAN+rVV10 single point with band energies (3 atoms, 675 k-points, bands at 392 k-points): 32 s on 4 vCPUs (Intel Xeon).", "Our DFT code, r²SCAN+rVV10 single point with density of states (3 atoms, 2,250 k-points): 26 s on 4 vCPUs (Intel Xeon).", "Our DFT code, r²SCAN+rVV10+SOC single point with density of states (3 atoms, 2,250 k-points): 21 s on 16 vCPUs (Intel Xeon).", "Together these used 17 vCPU-minutes."]}}